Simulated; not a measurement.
{"formula": "Mg3HgS4", "space_group": "P-43m", "property": "point defect", "of": {"defect": "Al on Mg's site"}, "method": {"name": "HSE06 supercell at one k-point, with the atoms held where r²SCAN left them after a search in PBEsol, and corrected for its size", "program": "VASP 6.6.1, with our DFT code for the band gap and the permittivities, and pydefect 0.10.1 for the correction"}, "notes": ["Only the nearest neighbours are listed, so longer bonds may be left out.", "The remaining notes are on the crystal's structure and ground state.", "The gap in r²SCAN is typically 20 to 30% too narrow, by our tests."], "caution": "Some of these results are doubtful; see the notes after them.", "structure": {"cell": {"a": 5.724}, "sites": [["Mg", "3c", 0, 0.5, 0.5], ["Hg", "1a", 0, 0, 0], ["S", "4e", 0.2587, 0.2587, 0.2587]], "relaxed_in": "r²SCAN", "starting_structure": "a calculated one, made by putting other elements into a structure from the Materials Project or the Crystallography Open Database and relaxing it with the learned potential PET-OMat"}, "values": {"host_band_gap_eV": 2.98, "stable_charges": [1, 0], "transition_levels": [{"charges": "+1/0", "above_valence_band_eV": 2.93, "below_conduction_band_eV": 0.04, "kind": "shallow donor"}]}, "ground_state": {"method": "r²SCAN", "program": "our DFT code", "energy_above_hull_meV_per_atom": 34, "magnetic_order": "none"}, "notes_on_the_results": {"notes": ["Charges from +1 to −3 were calculated, in a supercell of 48 atoms whose images lie 9.9 Å apart. There, at one mean-value k-point, away from Γ, VASP relaxed 15 defect structures with PBEsol, and then, with r²SCAN, the best at each charge that the defect held. A relaxation stops, often at its first step in the second functional, once it is predicted to gain under 4 meV more in the first or 8 meV in the second, and that gain is counted. One that runs out of steps may have up to 50 meV left. The size correction (after Kumagai and Oba) uses a static permittivity of 8.5.", "VASP then ran HSE06 on three of the defect's structures and on the perfect cell, with the atoms held. Those are the states that were stable in r²SCAN or might become so, and the hybrid hasn't tested any other charge. The valence-band top is the perfect cell's highest level, moved by r²SCAN's step from its k-point to the true top, and the gap of 3.0 eV is HSE06's by our DFT code. These values leave out spin–orbit coupling, which narrows the ground state's gap by 0.02 eV.", "As the Fermi level rises through the gap, the defect's charge goes from +1 to 0. (+1/0) is shallow: no deeper state of its electron was found, and a hydrogen-like model with a calculated band mass of 0.24 free-electron masses binds it by roughly 0.045 eV. No negative state was found to be stable in the gap (though the crossing (+1/−1) lies only 0.24 eV inside the conduction band).", "Counting from the valence-band top, the study from r²SCAN's energies, in the same gap, has (+1/0) shallow, about 0.045 eV from the conduction-band bottom by a hydrogen-like model.", "At a charge of +1, it has 4 S at 2.29 Å, where Mg had 4 S at 2.45 Å.", "A shallow level's depth isn't the hybrid's own, since the model takes its mass and permittivity from the study in r²SCAN. HSE06 often makes so wide a gap too narrow, by a few tenths of an eV or, in the widest, by over 2 eV, so levels may lie further from one edge or both than is given, and one just inside the true gap may be missed.", "Another form of this crystal is 4 meV per atom lower, so this one may be unstable to a distortion that this supercell can't hold."], "on_the_method": {"known_error": "Twenty donors' levels were 0.13 eV from measured ones on average, but the eight deeper than 0.1 eV were 0.3 off and the worst 1.2."}}, "run_times": {"this_property": ["Our DFT code, r²SCAN single point (8 atoms, 54 k-points): 3 s on 4 vCPUs (AMD EPYC 9R45).", "Our DFT code, HSE06 single point with band energies (8 atoms, 54 k-points, bands at 2 k-points): 20 s on 16 vCPUs (AMD EPYC).", "Our DFT code, r²SCAN single point with band energies (8 atoms, 5×5×5 k-mesh, bands at 4 k-points): 5 s on 4 vCPUs (Intel Xeon 6975P-C).", "Our DFT code, r²SCAN DFPT Γ-point phonons, permittivity and Born charges with their ground state (8 atoms, 5×5×5 k-mesh, further k-points of its own for the field's response): 23 s on 16 vCPUs (AMD EPYC).", "pydefect, finite-size charge corrections, 23 runs: 2 to 3 s each on 4 vCPUs, summing to 48 s.", "Its runs, timed or not, include those on the perfect crystal, and the semilocal search for the defect's structures."]}}